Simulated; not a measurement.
{"material": "amorphous Y₂O₃", "defect": "Be in place of Y", "method": "These results are calculated by density functional theory, in the hybrid HSE06 unless a key names another functional. The film is modelled by 6 periodic cells, with no surface, which were chosen from 12 for a low energy and a wide gap. First the learned potential PET-MAD-S 1.6 quenched them from the melt at about 600 K/ps, with springs to keep hot anions from pairing. r²SCAN then aged each by keeping whichever of over 100 local disturbances lowered it, and r²SCAN+rVV10 relaxed it to zero stress. Plain r²SCAN then relaxed its atoms once more. Each site is a random Y atom of a cell. The film only relaxes about the defect, and isn't melted or annealed with it, so an impurity that was there during growth may be bonded otherwise. Our plane-wave PAW DFT code relaxed each charge at fixed volume and spin, first in r²SCAN (500 eV) from distorted starts and from the neighbouring charges' structures, and then in HSE06 (450 eV) from the best of those, at the k-point (¼, ¼, ¼), with Γ too for the band edges. Spin–orbit coupling and zero-point motion are left out. Charged cells have Kumagai and Oba's correction, and vertical levels that of Gake et al., both in our own code, with the film's dielectric constants from perturbation theory in r²SCAN, at Γ in one to three of its cells.", "known_error": "In our tests, mostly on vacancies, H and main-group guests in oxides and nitrides, a site's thermodynamic level in HSE06 moved by 0.05 eV in VASP at the same structures (root mean square), by 0.2 in a cell four times as large, and by 0.2 with 60% more starts, which moved a mean of six sites by 0.1. Most hardly moved, and a few by 1 eV or more. Those starts moved HSE06's vertical levels by 0.4 eV, and formation energies in both HSE06 and r²SCAN by 0.2, apart from two sites in Si₃N₄. Where we compared them, HSE06's gaps of such cells lay from about 1.5 eV under measured ones (SiO₂ and AlN) to about 1 over (Nb₂O₅), so whether a level near an edge is in a real film's gap isn't settled.", "check_against_measurements": "In HSE06, eleven vertical levels in amorphous oxides were 0.9 eV from measured absorption, photoemission and detrapping energies (root mean square), which misses our bar of 0.6, though an absorption also has the attraction that these leave out. The error in a change was 1.2 eV, against 2.1 for predicting none. HSE06's thermodynamic levels in two silicate glasses failed against redox potentials in melts: under 80% of pairs were in order, and changes were worse than predicting none. A melt compensates each charge and these cells don't, and the errors follow the defect's charge, by about 1 eV for each unit.", "definitions": "A level is the Fermi level at which two relaxed charges are equal in energy, whatever barrier lies between them. A vertical level keeps the atoms of its first charge, and has no attraction between electron and hole. Each method's edges are its own highest filled and lowest empty levels of the same cell with nothing added. They can be tail states, and they and the film's own traps can lie on the miscoordinated atoms that a fast quench leaves. U is the level at which a charge gains an electron less that at which it loses one. It is given only at sites where every carrier is on or beside the defect, and the spin on the Be changes in both steps with no bond between anions made or broken, so its mean needn't be the difference of the mean levels. A carrier counts as spread if under about half of it lies in a sphere of 15 atoms' volume. So small a cell can't hold a shallow, hydrogen-like state. A state with no unpaired electron is spin-restricted. Each method has its own state of each charge, which is the lowest that it found, except that one with a spread carrier has to be 0.7 eV lower to count, and one with a carrier trapped elsewhere 0.5 eV. Charges that weren't tried can be lower, as the film itself can trap further carriers. A bond is any contact within 0.45 Å of the covalent radii's sum that no third atom bridges at over 80°. Formation energies have the Fermi level at the method's own valence edge, and exchange atoms with hcp Be and hcp Y. They leave out what the glass itself gained, where undoing the defect shows a gain. If the Be held all the change, its formal valence would be the charge plus 3. An atom's spin or share is that in its Voronoi cell.", "charges_tried": ["0", "−1"], "site": "1 of 6", "place_angstrom": [4.86, 6.48, 6.02], "bonds_of_the_Y_that_was_there_in_r2scan": "O at 2.24, O at 2.27, O at 2.28, O at 2.32, O at 2.38, O at 2.44, O at 2.69 Å", "the_host_cells_atoms_by_number_of_bonds_in_r2scan": {"O": {"3": 5, "4": 50, "5": 8}, "Y": {"5": 7, "6": 25, "7": 10}}, "structure_before_relaxing_made_from_the_r2scan_host": {"lattice_angstrom": [[11.447, -0.63, -0.244], [-0.638, 11.466, -0.022], [-0.244, -0.023, 11.673]], "positions_angstrom": {"O1": [-1.3, 8.05, 9.41], "O2": [4.0, 6.81, 1.07], "O3": [8.8, 2.86, 5.85], "O4": [5.78, 7.63, 10.73], "O5": [1.81, 8.59, 10.9], "O6": [0.43, 0.44, 5.36], "O7": [6.65, 5.48, 5.06], "O8": [5.07, 10.52, 9.45], "O9": [8.83, 3.55, 8.6], "O10": [-0.7, 9.16, 1.56], "O11": [3.19, 5.46, 10.07], "O12": [2.24, 10.98, 5.9], "O13": [8.28, -0.29, 6.14], "O14": [6.26, 0.09, 3.66], "O15": [3.52, 0.38, 0.17], "O16": [0.03, 3.44, 5.48], "O17": [-0.06, -0.43, 8.0], "O18": [3.64, 8.21, 5.31], "O19": [1.57, 3.21, 3.0], "O20": [1.84, 8.87, 2.62], "O21": [0.8, 0.23, 2.47], "O22": [4.72, 2.77, 2.0], "O23": [3.01, 5.08, 6.77], "O24": [7.94, 8.95, 0.89], "O25": [8.37, 0.71, 9.54], "O26": [5.53, 4.9, 7.53], "O27": [2.99, 2.26, 8.83], "O28": [9.39, 0.52, 3.33], "O29": [6.64, 1.1, 11.92], "O30": [5.51, 8.12, 3.34], "O31": [0.7, 2.22, -0.08], "O32": [1.08, 6.11, 1.84], "O33": [-0.35, 8.97, 4.67], "O34": [5.81, 2.56, 5.43], "O35": [0.27, 5.18, 10.81], "O36": [4.89, 10.85, 6.35], "O37": [9.27, 5.97, 3.02], "O38": [9.59, -0.06, 0.45], "O39": [6.35, 5.49, 1.85], "O40": [11.61, 1.63, 8.48], "O41": [9.11, 3.28, -0.02], "O42": [0.09, 5.55, 8.01], "O43": [2.23, 10.83, 8.69], "O44": [5.15, 9.82, 0.6], "O45": [5.81, 1.82, 8.56], "O46": [5.98, 4.23, 10.79], "O47": [6.59, 8.0, 6.32], "O48": [10.36, 3.0, 2.43], "O49": [-0.21, 10.53, -0.76], "O50": [1.36, 8.22, 7.58], "O51": [3.91, 5.42, 4.12], "O52": [2.92, 2.34, 5.83], "O53": [8.22, 9.22, 4.02], "O54": [7.69, 6.01, 8.68], "O55": [8.14, 9.51, 9.65], "O56": [3.49, 0.3, 3.05], "O57": [7.76, 3.11, 3.06], "O58": [9.33, 6.18, -0.13], "O59": [0.42, 6.11, 4.71], "O60": [4.09, 7.62, 8.34], "O61": [9.28, 5.51, 5.91], "O62": [2.62, 3.92, 0.46], "O63": [9.37, 8.07, 6.42], "Y64": [1.16, 10.48, 4.11], "Y65": [1.22, 10.2, 0.86], "Y66": [7.77, 1.39, 4.68], "Y67": [0.34, 4.14, 1.16], "Y68": [1.62, 0.89, 7.28], "Y69": [3.28, 9.46, 7.07], "Y70": [6.36, 11.52, 7.91], "Y71": [11.13, 6.74, 6.16], "Y72": [5.57, 5.92, 9.46], "Y73": [9.8, 5.29, 9.64], "Y74": [4.41, 0.82, 4.96], "Y75": [7.59, 4.46, 6.9], "Y76": [2.62, 1.95, 1.62], "Y77": [8.35, 4.93, 1.28], "Y78": [1.99, 4.41, 4.89], "Y79": [5.32, 0.27, 1.66], "Y80": [4.69, 4.58, 0.61], "Y81": [-2.12, 10.66, 2.46], "Y82": [8.75, 1.7, 1.48], "Y83": [0.02, 1.93, 3.84], "Y84": [0.39, 9.52, 9.13], "Y85": [10.55, 3.02, 7.24], "Y86": [8.13, 7.09, 4.72], "Y87": [9.85, 4.14, 4.25], "Y88": [2.1, 6.53, 0.02], "Y89": [10.53, 0.22, 10.05], "Y90": [3.43, 7.42, 3.22], "Y91": [7.4, 2.61, 10.11], "Y92": [9.57, 10.1, 5.76], "Y93": [6.12, 7.79, 1.3], "Y94": [7.08, 10.56, -0.57], "Y95": [2.21, 6.3, 8.28], "Y96": [4.32, 3.16, 7.29], "Y97": [4.16, 0.7, 9.82], "Y98": [1.54, 3.42, 10.1], "Y99": [4.05, 8.82, 10.4], "Y100": [8.08, 8.0, 8.1], "Y101": [6.09, 9.63, 4.83], "Y102": [5.78, 4.07, 3.63], "Y103": [9.33, 8.27, 11.15], "Y104": [-0.12, 7.55, 2.96], "Be105": [4.86, 6.48, 6.02]}}, "gap_in_hse06_ev": 5.4, "gap_in_r2scan_ev": 4.39, "levels": [{"charges": "0/−1", "above_valence_edge_in_hse06_ev": 1.06, "below_conduction_edge_in_hse06_ev": 4.34, "above_valence_edge_in_r2scan_ev": 0.39, "notes_on_hse06": ["Here the spin changes on the atoms beside the Be, and hardly on the Be itself."]}], "vertical_levels": [{"from_charge": "0", "to_charge": "−1", "above_valence_edge_in_hse06_ev": 2.99, "below_conduction_edge_in_hse06_ev": 2.42}], "states_in_hse06": [{"charge": "0", "unpaired_electrons": 1, "carriers": "on or beside the defect", "lowest_of_the_charges_tried_at_fermi_levels": "below 1.06 eV", "formation_energy_in_r2scan_ev": 5.83, "bonds_of_the_added_Be": "O at 1.55, O at 1.58, O at 1.59 Å", "atoms_with_most_spin": [{"atom": "O18", "spin": 0.62, "from_the_added_atom_angstrom": 1.6, "bonds": "Be at 1.59, Y at 2.40, Y at 2.43 Å"}, {"atom": "O60", "spin": 0.36, "from_the_added_atom_angstrom": 3.1, "bonds": "Y at 2.29, Y at 2.35, Y at 2.38, Y at 2.44 Å"}], "other_minima": [{"uncorrected_energy_over_this_in_hse06_ev": 0.27, "unpaired_electrons": 1}], "unpaired_electrons_tried_in_either_method": [1], "starts": {"HSE06": 4, "r²SCAN": 10}, "largest_force_ev_per_angstrom": 0.028, "relaxed_positions_of_atoms_that_moved_over_0.15_angstrom": {"O1": [-1.28, 8.07, 9.23], "O2": [3.8, 6.97, 1.08], "O4": [5.7, 7.27, 11.23], "O6": [0.62, 0.55, 5.39], "O7": [6.41, 5.6, 5.36], "O8": [4.99, 10.29, 9.61], "O10": [-0.76, 9.12, 1.29], "O11": [3.02, 5.48, 9.96], "O12": [2.56, 10.24, 5.54], "O13": [8.36, -0.52, 6.15], "O16": [-0.03, 3.61, 5.33], "O17": [-0.01, -0.67, 7.77], "O18": [4.21, 7.2, 6.46], "O20": [1.69, 8.95, 2.56], "O21": [0.84, 0.31, 2.32], "O23": [2.96, 4.51, 6.77], "O24": [7.92, 8.98, 0.73], "O26": [5.95, 4.12, 8.34], "O27": [3.02, 2.18, 9.03], "O28": [9.42, 0.35, 3.47], "O30": [4.91, 8.29, 3.57], "O33": [-0.81, 9.54, 4.06], "O36": [5.03, 10.65, 6.48], "O37": [9.31, 5.85, 2.93], "O39": [6.33, 5.65, 2.18], "O41": [8.96, 3.25, 0.02], "O44": [5.22, 9.82, 0.77], "O45": [5.8, 1.43, 8.69], "O46": [6.17, 4.41, 11.16], "O47": [6.74, 7.96, 6.17], "O48": [10.35, 2.84, 2.38], "O49": [-0.29, 10.62, -0.94], "O50": [1.49, 8.1, 7.6], "O51": [3.72, 5.22, 3.7], "O52": [3.09, 1.73, 6.16], "O53": [7.72, 8.77, 3.47], "O54": [7.7, 6.16, 8.46], "O55": [7.82, 9.48, 9.42], "O56": [3.51, 0.47, 3.13], "O57": [7.73, 3.02, 3.22], "O58": [9.2, 6.23, -0.36], "O59": [0.97, 6.59, 4.71], "O60": [4.31, 7.58, 8.68], "O61": [9.35, 5.36, 5.81], "O62": [2.63, 4.07, 0.47], "O63": [9.53, 7.98, 6.07], "Y64": [1.18, 10.59, 3.97], "Y65": [1.11, 10.26, 0.75], "Y66": [7.75, 1.28, 4.8], "Y68": [1.58, 0.89, 7.45], "Y69": [3.42, 9.36, 7.26], "Y70": [6.49, 11.18, 8.09], "Y71": [11.23, 6.53, 6.26], "Y72": [5.8, 5.94, 9.55], "Y74": [4.48, 0.55, 5.08], "Y77": [8.11, 5.03, 0.99], "Y80": [4.68, 4.83, 0.81], "Y86": [8.19, 6.94, 4.61], "Y87": [9.6, 3.95, 4.1], "Y88": [1.98, 6.54, -0.1], "Y89": [10.52, 0.45, 10.25], "Y90": [3.09, 7.26, 3.14], "Y91": [7.25, 2.68, 9.98], "Y92": [9.75, 10.12, 5.6], "Y93": [6.16, 7.97, 1.72], "Y95": [2.61, 6.21, 7.96], "Y96": [4.39, 2.93, 7.41], "Y97": [4.16, 0.53, 9.88], "Y99": [4.11, 8.61, 10.77], "Y100": [8.28, 8.08, 7.84], "Y102": [5.64, 4.07, 3.77], "Y103": [9.2, 8.32, 10.96], "Y104": [-0.21, 7.68, 2.84], "Be105": [5.68, 6.85, 5.98]}}, {"charge": "−1", "unpaired_electrons": 0, "lowest_of_the_charges_tried_at_fermi_levels": "above 1.06 eV", "formation_energy_in_r2scan_ev": 6.22, "correction_included_in_hse06_ev": 0.26, "bonds_of_the_added_Be": "O at 1.56, O at 1.60, O at 1.62 Å", "other_minima": [{"uncorrected_energy_over_this_in_hse06_ev": 0.16, "unpaired_electrons": 0}], "unpaired_electrons_tried_in_either_method": [0], "starts": {"HSE06": 2, "r²SCAN": 10}, "largest_force_ev_per_angstrom": 0.035, "relaxed_positions_of_atoms_that_moved_over_0.15_angstrom": {"O1": [-1.25, 8.03, 9.21], "O2": [3.72, 6.84, 1.28], "O3": [8.62, 2.84, 5.89], "O4": [5.53, 7.29, 11.28], "O6": [0.54, 0.57, 5.36], "O7": [6.38, 5.71, 5.16], "O8": [5.1, 10.52, 9.6], "O9": [8.64, 3.55, 8.58], "O10": [-0.7, 9.08, 1.31], "O11": [3.1, 5.58, 9.97], "O12": [2.34, 10.63, 5.77], "O13": [8.36, -0.44, 6.13], "O16": [-0.17, 3.51, 5.36], "O17": [0.08, -0.7, 7.75], "O18": [4.06, 7.4, 5.96], "O20": [1.73, 8.87, 2.74], "O21": [0.81, 0.26, 2.31], "O22": [4.74, 2.91, 1.89], "O23": [2.52, 4.47, 7.0], "O24": [7.96, 8.96, 0.71], "O26": [5.28, 4.94, 7.76], "O28": [9.37, 0.38, 3.38], "O30": [4.95, 8.44, 3.45], "O31": [0.8, 2.34, -0.16], "O32": [0.82, 6.17, 1.72], "O33": [-0.83, 9.57, 4.07], "O37": [9.25, 5.87, 2.89], "O39": [6.29, 5.64, 2.07], "O42": [-0.27, 5.38, 8.02], "O44": [5.28, 9.9, 0.71], "O46": [6.19, 4.4, 10.99], "O47": [6.7, 8.0, 6.16], "O49": [-0.2, 10.57, -0.93], "O50": [1.56, 7.97, 7.62], "O51": [3.66, 5.11, 3.9], "O52": [2.97, 2.03, 5.92], "O53": [7.74, 8.86, 3.47], "O54": [7.71, 6.12, 8.44], "O55": [7.9, 9.41, 9.46], "O58": [9.07, 6.24, -0.41], "O59": [0.73, 6.41, 4.77], "O60": [4.45, 7.85, 8.72], "O61": [9.18, 5.4, 5.77], "O62": [2.61, 4.09, 0.37], "O63": [9.55, 7.97, 6.1], "Y64": [1.16, 10.6, 3.98], "Y69": [3.44, 9.35, 7.14], "Y70": [6.44, 11.36, 8.01], "Y71": [11.17, 6.4, 6.41], "Y72": [5.84, 6.08, 9.55], "Y75": [7.39, 4.49, 6.86], "Y76": [2.67, 2.1, 1.52], "Y77": [8.13, 5.03, 1.02], "Y80": [4.67, 4.87, 0.64], "Y84": [0.53, 9.41, 9.07], "Y85": [10.39, 2.88, 7.19], "Y86": [8.17, 7.0, 4.58], "Y87": [9.59, 3.99, 4.12], "Y89": [10.62, 0.39, 10.19], "Y90": [3.22, 7.22, 3.4], "Y92": [9.74, 10.09, 5.62], "Y93": [6.14, 8.01, 1.66], "Y95": [3.11, 6.31, 7.82], "Y98": [1.58, 3.64, 9.9], "Y99": [4.09, 8.76, 10.66], "Y100": [8.26, 8.06, 7.83], "Y102": [5.6, 4.12, 3.69], "Y103": [9.27, 8.28, 10.96], "Be105": [5.55, 6.94, 5.82]}}]}